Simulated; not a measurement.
{"formula": "LaRu4P12", "space_group": "Im-3", "property": "orbital make-up of the electronic states", "method": {"name": "r²SCAN, with Löwdin's projections of the states", "program": "our DFT code", "known_error": "In our tests on 61 crystals, our DFT code and VASP agreed within 0.05 eV on a centre and 1 point on a share nine times in ten, but another choice of orbitals often changes a share by 10 to 60% of itself, and typically moves a centre by 0.1 eV, or by 0.3 for an early metal's d and 0.7 for a metal's p."}, "notes": ["Our DFT code projects the states on free atoms' orbitals, made orthogonal by Löwdin's method, and our own script averages over energy, so counts and shares are approximate.", "A shell's centre is the mean energy of the middle 80% of its filled states, over all its element's atoms, and its marks are the means around their 10% and 90% points. Its count includes its share of the bonds, so a formally empty shell has one too.", "Energies are from the Fermi level, and states are counted down to −12 eV, or −17 for La 5d and P 3p. A shell may have gaps between its marks, so its centre is a mean and needn't be a level. Weight in a distant band can pull a mark far out, and the centre too.", "Densities of states are of both spins, and are converged to about 5%, except beside narrow peaks and in dips. Those at the Fermi level are averaged over about 0.1 eV, so beside a steep edge they take in its tail.", "The rest of the states lies in shells that aren't named, such as most elements' outer s, or in no orbital, as between the atoms. Most metals' empty p shells aren't projected on, so their neighbours' counts and shares take in part of that weight.", "The d shell of La is wide enough to take in part of the neighbours' states, so its weight in the filled states and at the Fermi level can be too high.", "The f shell of La is empty in the free atom, so its count is mixed in from other states, and its weight in the filled states and at the Fermi level depends much on the projection."], "structure": {"cell": {"a": 8.085}, "sites": [["La", "2a", 0, 0, 0], ["Ru", "8c", 0.25, 0.25, 0.25], ["P", "24g", 0, 0.1439, 0.3583]], "relaxed_in": "r²SCAN", "starting_structure": "a calculated one from the Materials Project"}, "values": {"filled_shells": {"La 5d": {"electrons_per_atom": 2.1, "centre_eV": -4.13, "lower_mark_eV": null, "upper_mark_eV": -0.9}, "La 4f": {"electrons_per_atom": 0.3, "centre_eV": -1.87, "lower_mark_eV": -5.9, "upper_mark_eV": -0.3}, "Ru 4d": {"electrons_per_atom": 7.4, "centre_eV": -2.36, "lower_mark_eV": -5.8, "upper_mark_eV": -0.7}, "P 3p": {"electrons_per_atom": 3.3, "centre_eV": -3.86, "lower_mark_eV": -8.6, "upper_mark_eV": -0.9}}, "states_at_the_fermi_level_per_eV_per_atom": 0.26, "mean_states_per_eV_per_atom_in_ranges_from_the_fermi_level": {"−1.5 to 0 eV": 0.8, "−0.3 to 0 eV": 0.17, "0 to 0.3 eV": 0.14, "0 to 1.5 eV": 0.064}, "shares_at_the_fermi_level_percent": {"P 3p": 66, "Ru 4d": 18, "La 4f": 4, "La 5d": 2, "the rest": 9}, "states_at_the_fermi_level_per_eV_per_atom_of_its_element": {"La 5d": 0.079, "La 4f": 0.2, "Ru 4d": 0.21, "P 3p": 0.25}}, "ground_state": {"method": "r²SCAN", "program": "our DFT code", "energy_above_hull_meV_per_atom": 0, "magnetic_order": "none"}, "notes_on_the_results": {"notes": ["Part of La 5d lies far down, among the s bands, which pull its lower mark down to −10.8 eV, so that isn't given as a value.", "Within 1.5 eV of the Fermi level the density of states, per eV and atom and averaged over about 0.1 eV, is highest (1.20) at −1.05 eV. It stays above half of that from −2.63 to −0.43 eV. Within 1.5 eV of the Fermi level it is lowest (0.005) at +1.20 eV."]}, "run_times": {"this_property": ["Our DFT code, r²SCAN single point with density of states (17 atoms, 6×6×6 k-mesh, 12×12×12 k-mesh for the density of states): 25 s on 16 vCPUs (AMD EPYC)."]}}